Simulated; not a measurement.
{"formula": "Ba3CaO4", "space_group": "Amm2", "property": "Seebeck coefficient against doping and temperature", "of": {"carriers": "holes"}, "method": {"name": "Boltzmann equation at a constant relaxation time, on HSE06's bands with spin–orbit coupling, as our own script fitted them to its levels and r²SCAN's", "program": "The DFT code and BoltzTraP2 26.3.1", "known_error": "In our only tests with gaps over 1 eV in r²SCAN, on three oxides and TiCoSb, whose gaps reach 2.2 eV, it fell short of all 14 measured coefficients, typically by a third."}, "notes": ["BoltzTraP2 interpolated the bands from 458 k-points that symmetry leaves distinct, and misses further points near the edges by about 2 meV.", "Each mass is that of one parabolic band with as many holes and the same conductivity or Seebeck coefficient.", "The values without an axis are for grains of all orientations side by side.", "While one sign of carrier conducts, the coefficient depends on how the relaxation time changes with energy, and not on its length. The second set of values has scattering in proportion to the density of states, which in doped crystals missed measurements by more, nearly always falling short, and sometimes had the wrong sign.", "Doping only moves the Fermi level in the static crystal's bands, which is crude at 10²¹ per cm³. Phonon drag and polarons are left out, and whether the crystal can be so doped or so heated isn't calculated.", "The remaining notes are on the crystal's structure and ground state.", "The gap in r²SCAN is typically 20 to 30% too narrow, by our tests."], "caution": "Some of these results are doubtful; see the notes after them.", "structure": {"cell": {"a": 5.317, "b": 7.775, "c": 7.768}, "sites": [["Ba", "2a", 0, 0, 0], ["Ba", "4e", 0.5, 0.2499, 0.246], ["Ca", "2a", 0, 0, 0.4725], ["O", "2b", 0.5, 0, 0.5049], ["O", "2b", 0.5, 0, 0.9955], ["O", "4d", 0, 0.2205, 0.2879]], "relaxed_in": "r²SCAN", "starting_structure": "a calculated one from the Open Quantum Materials Database"}, "values": {"net_doping_per_cm3": [1e+18, 1e+19, 1e+20, 1e+21], "seebeck_coefficient_microvolt_per_K": {"300 K": [625, 429, 247, 105], "600 K": [745, 547, 352, 172], "900 K": [805, 607, 410, 221]}, "seebeck_coefficient_with_scattering_by_density_of_states_microvolt_per_K": {"300 K": [512, 317, 146, 63], "600 K": [650, 453, 263, 114], "900 K": [724, 526, 331, 157]}, "seebeck_coefficient_by_axis_microvolt_per_K": {"a": {"300 K": [614, 418, 237, 98], "600 K": [728, 530, 335, 153], "900 K": [779, 581, 384, 193]}, "b": {"300 K": [650, 454, 268, 117], "600 K": [774, 576, 380, 199], "900 K": [839, 641, 444, 253]}, "c": {"300 K": [652, 455, 269, 118], "600 K": [776, 578, 382, 201], "900 K": [841, 643, 445, 255]}}, "conductivity_over_relaxation_time_1e18_per_ohm_m_s": {"300 K": [0.025, 0.25, 2.4, 23], "600 K": [0.023, 0.23, 2.3, 22], "900 K": [0.021, 0.21, 2.1, 21]}, "conductivity_over_relaxation_time_by_axis_1e18_per_ohm_m_s": {"a": {"300 K": [0.052, 0.52, 5.0, 44], "600 K": [0.043, 0.43, 4.3, 39], "900 K": [0.037, 0.36, 3.6, 33]}, "b": {"300 K": [0.011, 0.11, 1.2, 13], "600 K": [0.013, 0.13, 1.3, 13], "900 K": [0.014, 0.14, 1.4, 14]}, "c": {"300 K": [0.011, 0.11, 1.1, 12], "600 K": [0.013, 0.13, 1.3, 13], "900 K": [0.014, 0.14, 1.4, 14]}}, "fermi_level_below_the_valence_band_top_eV": {"300 K": [-0.11, -0.05, 0.02, 0.12], "600 K": [-0.3, -0.18, -0.05, 0.1], "900 K": [-0.51, -0.33, -0.15, 0.05]}, "conductivity_mass_in_electron_masses": {"300 K": [1.1, 1.1, 1.2, 1.2], "600 K": [1.2, 1.2, 1.2, 1.3], "900 K": [1.3, 1.3, 1.3, 1.4]}, "seebeck_mass_in_electron_masses": {"300 K": [2.8, 2.8, 3.1, 3.8], "600 K": [3.5, 3.5, 3.6, 3.8], "900 K": [3.7, 3.7, 3.7, 3.8]}, "highest_power_factor_over_relaxation_time_1e10_W_per_m_K2_s": {"300 K": 26, "600 K": 65, "900 K": 100}, "doping_at_that_power_factor_per_cm3": {"300 K": 9e+20, "600 K": 1e+21, "900 K": 1e+21}, "seebeck_coefficient_at_that_power_factor_microvolt_per_K": {"300 K": 114, "600 K": 172, "900 K": 221}, "gap_of_these_bands_eV": 3.71}, "ground_state": {"method": "r²SCAN", "program": "dft", "energy_above_hull_meV_per_atom": 103, "magnetic_order": "none"}, "notes_on_the_results": {"notes": ["The bands are r²SCAN's, corrected by a fit to HSE06's own levels at 60 k-points. Near the edges the fit misses a point that is left out of it by about 3 meV, on average.", "The bands have a gap of 3.71 eV, against a gap of 2.75 eV in r²SCAN with spin–orbit coupling.", "Within 0.3 eV of their top, the valence bands have maxima at Γ (one valley), at Γ (one valley, 0.05 eV lower), at Γ (one valley, 0.18 eV lower) and at Γ (one valley, 0.28 eV lower).", "The highest power factor is sought among the dopings of 10¹⁷ to 10²¹ per cm³ that give the coefficient the carriers' own sign, and leave the Fermi level within 0.5 eV of the gap. At 600 and 900 K it is still rising at one of those limits."]}, "run_times": {"this_property": ["r²SCAN+SOC single point with band energies, 5 runs (8 atoms, 54 k-points): from 15 s (bands at 54 k-points) to 24 s (bands at 119 k-points) on 16 vCPUs (AMD EPYC), summing to 1.7 min.", "r²SCAN+SOC single point with band energies (8 atoms, 54 k-points, bands at 12 k-points): 46 s on 4 vCPUs (Intel Xeon).", "Gaussian-process model of a hybrid's correction to the bands, 3 runs: 5 s each on 4 vCPUs (Intel Xeon), summing to 15 s.", "HSE06+SOC single point with band energies, 2 runs (8 atoms, 32 k-points, light settings): 70 s (bands at 20 k-points) and 1.7 min (bands at 28 k-points) on 16 vCPUs (AMD EPYC).", "BoltzTraP2, band interpolation and Boltzmann transport (8 atoms, 28 bands, 458 irreducible k-points): 9 s on 4 vCPUs (Intel Xeon).", "BoltzTraP2, band interpolation and search for valleys (8 atoms, 28 bands, 458 irreducible k-points): 4 s on 4 vCPUs (Intel Xeon).", "Together these used 78 vCPU-minutes."]}}